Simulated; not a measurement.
{"formula": "MgRh4Ir", "space_group": "C2/m", "property": "optical response and colour of a metal", "method": {"name": "r²SCAN", "program": "dft", "known_error": "In our tests on 21 metals, its reflectance near 633 nm missed the measured one by 4 percentage points in the median, but by 19 to 28 in copper, TiN and AuAl₂, and in an earlier test by 38 in VN."}, "notes": ["The spectrum is that of independent particles, without local fields or spin–orbit coupling. The free electrons' damping isn't calculated, but taken as 0.1 eV. The transitions between bands are smeared by 0.1 eV, and their lifetimes, which would smooth peaks and dips, are left out.", "A reflectance is a flat surface's at normal incidence, and the colour is that of its mirror reflection in daylight. They and ε are means over polarisations. The film is free-standing and has that mean ε, and the sunlight is AM1.5G. The sphere is far smaller than the wavelength, and a value for a range is a mean over photon energy.", "The lowest plasmon is taken as the first energy at which ε₁ rises through zero with an ε₂ under 2, or under 5 if that zero is sharp."], "values": {"unscreened_plasma_energy_of_free_electrons_eV": 5.03, "least_unscreened_plasma_energy_over_polarisations_eV": 3.84, "polarisation_of_plasmon_and_onset": "in the direction in which the crystal conducts best", "lowest_plasmon_eV": null, "interband_onset_eV": null, "reflectance_percent": {"450 nm": 72, "550 nm": 74, "633 nm": 76, "650 nm": 77}, "permittivity_at_633_nm": {"ε1": -23, "ε2": 28}, "interband_ε2": {"0.5 eV": 181, "0.75 eV": 121, "1 eV": 87, "1.25 eV": 65, "1.5 eV": 45, "2 eV": 27, "3 eV": 15, "5 eV": 5.0}, "plasmonic_quality_−ε1/ε2_at_633_nm": 0.83, "colour_CIELAB": {"L*": 89, "a*": 1, "b*": 2, "C*": 2}, "sunlight_absorbed_by_an_opaque_piece_percent": 22, "daylight_through_a_10_nm_film_percent": 14, "width_of_hyperbolic_range_eV": 0.0, "absorption_of_a_small_sphere_in_water_um2_per_um3": {"400 to 700 nm": 8.9, "700 to 1350 nm": 1.9}, "mean_interband_ε2_from_800_to_2500_nm": 93}, "structure": {"cell": {"a": 8.98, "b": 2.717, "c": 7.693, "beta": 115.23}, "sites": [["Mg", "2a", 0, 0, 0], ["Rh", "4i", 0.3317, 0, 0.1717], ["Rh", "4i", 0.3366, 0, 0.6643], ["Ir", "2c", 0, 0, 0.5]], "relaxed_in": "r²SCAN", "starting_structure": "a calculated one from the Alexandria database"}, "ground_state": {"method": "r²SCAN", "program": "dft", "energy_above_hull_meV_per_atom": 99, "magnetic_order": "none"}, "notes_on_the_results": {"notes": ["The free electrons' plasma energy is 5.03 eV (6.5 along b, 4.3 at 36° from c and 3.8 at 11° from a). The plasmon is given for light polarised in the direction in which the crystal conducts best. That polarisation's ε₁ first rises through zero at 8.61 eV, but with an ε₂ of 2.5 that is too damped to count as a plasmon. With such a loss a zero counts only if its width is under a fifth of its energy, and this one's width is 4.90 eV. That polarisation has no plasmon up to 24 eV.", "For light polarised in the direction in which the crystal conducts best, the ε₂ of the transitions between bands is already over 1 at 0.3 eV, the lowest energy that is looked at, so no onset is given.", "At 633 nm, depending on the polarisation, the reflectance runs from 72 to 79%, a contrast of 6 points by the unrounded values.", "The absorption of a small sphere of it in water has no strong, clear peak between 0.5 and 5 eV, but rises to 105 μm² per μm³ by 5 eV. The sphere's plasmon needs ε₁ near −3.5 and a small ε₂."]}, "run_times": {"this_property": ["r²SCAN single point with independent-particle optics (6 atoms, 735 k-points, 102 bands, k·p interpolation between the k-points): 2.3 min on 4 vCPUs (Intel Xeon)."]}}